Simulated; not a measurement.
{"property": "migration barrier of a dopant or an impurity", "host": "ZrN", "host_structure": "rock-salt", "guest": "Cu", "defect": "Cu on a site of Zr, paired with a vacancy of Zr", "definition": "The highest point of the lowest path that was found on which the guest can travel without end in at least one direction, counted from the defect's lowest form (a form is a relaxed local minimum). As for diffusion in equilibrium, the path needn't pass through that form, though a guest that starts there has to get out of it first. Only paths on which the vacancy stays within 4.6 Å of the guest's site count, so the path has any way that the vacancy needs round the guest as well as their exchange. At most one host atom may be on a site of another element, and it has to stay near the guest. It leaves out the energy to form the vacancy.", "method": "Plane-wave PAW DFT in our DFT code, on the host's r²SCAN lattice, with the supercell fixed and all atoms free. Forms were relaxed from many starts and joined by climbing-image elastic bands, in r²SCAN at 420 eV, in 128 sites with 2×2×2 k-points. In all it took 21 relaxations and 23 bands in r²SCAN. r²SCAN's barrier is from single points on the deciding structures, at 520 eV with 4×4×4 k-points. It has no spin polarisation. There is no zero-point, thermal, spin–orbit or added dispersion term.", "known_errors": "r²SCAN missed 10 measured activation energies of solutes in Cu and Al by 0.23 eV on average (at worst 0.56 too low). No other host was checked. The search can miss a lower form or path. A second one, with other random starts and twice the effort, moved 3 of 97 barriers by over 0.1 eV. VASP, on the same structures, came within 0.02 eV of 18 r²SCAN barriers of closed-shell defects in hosts with a gap, on average, and 0.11 at worst.", "migration_barrier_eV": {"r2SCAN": 3.1}, "r2SCAN_barrier_is_for_travel": "in all three dimensions", "highest_hop_in_which_the_guest_moves": {"top_over_the_lowest_form_eV": {"r2SCAN": 3.1}, "top_over_its_own_lower_end_in_r2SCAN_as_relaxed_eV": 3.12}, "directions": {"about": "These are r²SCAN's as relaxed, and those by extent count from form A. Directions and planes are in the conventional cell, and stand for their equivalents, which together may span more dimensions than one path does. All but the lowest had a lighter search, and so are upper bounds.", "r2SCAN_barriers_by_extent_of_travel_eV": {"in all three dimensions": 3.12}}, "path": {"about": "Structures and energies here are r²SCAN's as relaxed, before the final single points, and energies count from form A. A letter stands for all of a form's copies by symmetry, and a hop may be taken either way. Up to five of the lowest forms are listed, with those on the path. Other atoms than those named may lie well off their sites.", "forms": {"A": {"r2SCAN_energy_eV": 0.0, "is": "Cu between the sites, which leaves two sites empty, 3.2 Å apart. Nearest to the guest are 2 N at 1.82 Å."}, "B": {"r2SCAN_energy_eV": 0.16, "is": "Cu 0.5 Å from a site of Zr, with a site of Zr empty 4.6 Å from its own. Nearest to the guest are 3 N at 2.06 to 2.13 Å."}, "C": {"r2SCAN_energy_eV": 2.98, "is": "Cu 0.7 Å from a site of Zr, with a site of Zr empty 3.2 Å from its own. Nearest to the guest are 3 N at 2.01 to 2.05 Å."}}, "hops": [{"hop": 1, "between": ["A", "C"], "largest_moves": "Cu by 2.2 Å and Zr by 1.8 Å", "r2SCAN_energies_along_it_eV": [0.0, 0.05, 0.22, 0.43, 0.65, 1.47, 2.66, 3.12, 3.05, 2.98], "is_the_highest": true}], "a_sequence_of_hops_that_repeats": [1, 1], "at_the_highest_saddle": "Nearest to the guest are 3 N at 2.00 to 2.17 Å."}, "r2SCAN_as_relaxed_by_sites_in_the_supercell_eV": {"128": 3.12}, "structures": {"about": "The cells are the host's r²SCAN ones. The atoms are those within 4.5 Å of the guest, in Å from it, as r²SCAN relaxed them. The saddle needn't lie beside the lowest form.", "space_group": "Fm-3m (225)", "conventional_cell_ang": [[4.586, 0.0, 0.0], [0.0, 4.586, 0.0], [0.0, 0.0, 4.586]], "supercell_ang": [[0.0, 9.172, 9.172], [9.172, 0.0, 9.172], [9.172, 9.172, 0.0]], "lowest_form": ["Cu 0.00 0.00 0.00", "N -1.29 1.29 0.00", "N 1.29 -1.29 0.00", "Zr -1.11 1.12 -2.26", "Zr 1.12 -1.11 -2.26", "Zr 1.12 -1.11 2.26", "Zr -1.12 1.12 2.26", "N -1.15 -1.15 2.39", "N -1.16 -1.16 -2.39", "N 1.16 1.16 2.39", "N 1.16 1.16 -2.39", "Zr 1.09 -3.46 0.00", "Zr -3.46 1.09 0.00", "Zr 3.46 -1.09 0.00", "Zr -1.09 3.46 0.00", "N -1.15 -3.53 0.00", "N -3.53 -1.15 0.00", "N 3.53 1.15 0.00", "N 1.15 3.53 0.00", "Zr -1.14 -3.39 -2.25", "Zr -1.14 -3.39 2.25", "Zr -3.39 -1.14 2.25", "Zr -3.39 -1.14 -2.25", "Zr 3.39 1.15 2.25", "Zr 1.15 3.39 2.25", "Zr 3.39 1.15 -2.25", "Zr 1.15 3.39 -2.25", "N 1.15 -3.42 2.29", "N 1.15 -3.42 -2.29", "N -3.42 1.15 2.29", "N -3.42 1.15 -2.29", "N 3.42 -1.14 2.29", "N -1.14 3.42 2.29", "N 3.42 -1.14 -2.29", "N -1.14 3.42 -2.29"], "highest_saddle": ["Cu 0.00 0.00 0.00", "N -1.95 -0.14 0.43", "N 0.46 -0.14 -1.96", "N 0.50 2.03 0.56", "N 0.45 -2.45 0.41", "Zr -1.89 -0.13 -1.92", "Zr 2.09 0.60 1.71", "N 0.40 -0.09 2.78", "Zr 0.50 2.13 -1.80", "Zr -1.86 2.15 0.43", "N 2.96 -0.34 0.20", "Zr -1.82 -2.40 0.41", "Zr 0.44 -2.41 -1.85", "Zr -1.87 -0.13 2.71", "Zr 2.73 -0.10 -1.90", "N -1.83 2.15 -1.87", "N -1.86 -2.41 -1.88", "Zr 0.48 -2.37 2.66", "Zr 0.28 2.32 2.82", "Zr 2.72 -2.47 0.41", "N -1.91 2.16 2.72", "N 2.73 2.15 -1.97", "N -1.83 -2.41 2.70", "N 2.74 -2.42 -1.89", "Zr -4.19 -0.13 0.41", "Zr 0.43 -0.11 -4.22", "Zr 0.50 4.42 0.43"]}, "warnings_in_any_run_including_those_set_aside": {"cutoff_below_recommended": "The cutoff of 420 eV is below the recommended 500 eV.", "neb_end_point": "The first end point is at least 2.678 eV higher than another geometry on the same side of the energy maximum, so the barrier from this end point is underestimated."}, "run_times": ["a stretch of the search, which is many r²SCAN relaxations and elastic bands, in our DFT code, 5 runs (127 atoms): 561 to 6,447 s each on 16 vCPUs (AMD EPYC).", "r²SCAN single point, at the higher cutoff and on the finer mesh, in our DFT code, 3 runs (127 atoms): 435 to 462 s each on 16 vCPUs (AMD EPYC)."]}